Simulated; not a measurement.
{"formula": "CdSiP2", "space_group": "I-42d", "property": "relaxed structure and ground state", "method": {"name": "PBE+D3", "program": "dft", "in_general": "The crystal is relaxed with density functional theory in a plane-wave PAW code, using PBE+D3, with spin. That is PBE, a GGA functional, with the D3(BJ) correction for dispersion forces. DFT starts from a learned potential's guess (PET-MAD or PET-OMat) where that lies near the starting structure, and from the starting structure too where the guess goes far. A few collinear magnetic orders are tried wherever a moment survives, and the relaxation keeps the starting symmetry unless such an order lowers it. All this is at 0 K, for perfectly ordered crystals, without zero-point energy, spin–orbit coupling or a Hubbard U."}, "structure": {"cell": {"a": 5.663, "c": 10.425}, "sites": [["Cd", "4a", 0, 0, 0], ["Si", "4b", 0, 0, 0.5], ["P", "8d", 0.2947, 0.25, 0.125]], "relaxed_in": "PBE+D3", "starting_structure": "a calculated one from the Open Quantum Materials Database", "before_relaxation": {"space_group": "I-42d", "cell": {"a": 5.714, "c": 10.494}, "sites": [["Cd", "4a", 0, 0, 0], ["Si", "4b", 0, 0, 0.5], ["P", "8d", 0.296, 0.25, 0.125]]}}, "values": {"volume_Å3_per_atom": 20.89, "density_g_per_cm3": 4.02, "formation_energy_eV_per_atom": -0.206, "band_gap_eV": 1.32, "least_direct_gap_eV": 1.32, "magnetic_order": "none"}, "notes_on_the_results": {"notes": ["Relaxed CdSiP₂: space group I-42d, 8 atoms in the primitive cell, 20.89 Å³ per atom, 4.02 g/cm³", "Neighbours: Cd has 4 P at 2.55 Å [CdP₄ tetrahedron, angles 105 to 118°]. Si has 4 P at 2.25 Å [SiP₄ tetrahedron]. P has 2 Si at 2.25 Å (118° apart) and 2 Cd at 2.55 Å. The shortest Cd–Cd distance is 3.85 Å, Cd–Si 3.85 Å and Si–Si 3.85 Å.", "Formation energy: −0.206 eV per atom, from hcp Cd (space group P6_3/mmc), Si (space group Fd-3m) and black P (space group Cmce; measured enthalpies start from red P or else from white P, which lies higher).", "Magnetism: no moments survive from a start with parallel spins.", "Band gap (PBE+D3): 1.32 eV, direct, at Γ."]}, "run_times": {"this_calculation": ["PBE+D3 single point, 2 runs (8 atoms): 7 s (245 k-points) and 9 s (75 k-points, spin-polarised) on 4 vCPUs (Intel Xeon).", "PBE+D3 relaxation (8 atoms, 75 k-points, 4 steps): 13 s on 4 vCPUs (Intel Xeon).", "PBE+D3 single point with band energies, 2 runs (8 atoms, 75 k-points): 4 s (bands at 3 k-points) and 10 s (bands at 50 k-points) on 4 vCPUs (Intel Xeon).", "s-dftd3, D3 dispersion energies at several volumes (8 atoms): 1 s on 4 vCPUs (AMD EPYC).", "Together these used 2.9 vCPU-minutes."]}}